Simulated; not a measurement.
{"formula": "LiMo2O5(AsO4)", "space_group": "Pmmn", "property": "Bader charges", "method": {"name": "r²SCAN, with Bader's analysis of the density", "program": "our DFT code", "known_error": "In our tests on over 100 crystals, our DFT code's and VASP's mean charges of an element differed by 0.01 e in the median, and by about 0.3 e at most, in perchlorates, where our DFT code's match a calculation with all the electrons."}, "notes": ["Sites are numbered by element in the order of the structure's list, and are given only where an element's atoms differ by 0.05 e or more.", "A Bader charge is not an oxidation state: in a salt it's usually smaller, and in an alloy it also counts how the atoms share the space.", "Our own script averages the atoms' charges, and gives any maximum of the density on a bond between two like atoms of a non-metal or metalloid to those atoms.", "The remaining notes are on the crystal's structure and ground state.", "In a wide-gap oxide of Ti, V, Nb, Ta, Mo or W, the gap in r²SCAN is typically 0 to 15% below the measured edge of absorption, by our tests."], "structure": {"origin_choice": 2, "cell": {"a": 5.462, "b": 7.585, "c": 8.892}, "sites": [["Li", "2a", 0.25, 0.25, 0.1082], ["Mo", "4e", 0.25, 0.0398, 0.7617], ["As", "2b", 0.25, 0.75, 0.4566], ["O", "2a", 0.25, 0.25, 0.883], ["O", "4e", 0.25, 0.562, 0.5592], ["O", "4f", 0.007, 0.25, 0.6459], ["O", "8g", 0.0055, 0.5683, 0.8348]], "relaxed_in": "r²SCAN", "starting_structure": "a measured one from the Crystallography Open Database"}, "values": {"mean_charges_e": {"Li": 0.92, "Mo": 2.81, "As": 2.91, "O": -1.05}, "charges_of_unlike_sites_e": {"O1": -1.09, "O2": -1.19, "O3": -1.25, "O4": -0.87}, "mean_basin_volumes_Å3": {"Li": 3.1, "Mo": 9.4, "As": 7.9, "O": 16.1}}, "ground_state": {"method": "r²SCAN", "program": "our DFT code", "energy_above_hull_meV_per_atom": 19, "magnetic_order": "none"}, "notes_on_the_results": {"notes": ["The basins leave out 5% of the cell, where the density is under 0.001 electrons per bohr³."]}, "run_times": {"this_property": ["Our DFT code, r²SCAN single point with Bader charges (26 atoms, 120 k-points): 15 s on 16 vCPUs (AMD EPYC)."]}}